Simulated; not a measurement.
{"formula": "In0.625Ga0.375Se", "space_group": "P6_3/mmc", "property": "random alloy", "of": {"alloy": "In1-xGaxSe", "x": 0.375}, "method": {"name": "r²SCAN+rVV10 on a special quasirandom cell of 96 atoms, at 0 K and without the entropy of mixing; the gap is HSE06's without spin–orbit coupling, self-consistent on one k-point, plus what a dense mesh adds in the end members, and with degenerate band edges averaged", "program": "The DFT code, and icet 4.0 for the arrangement", "known_error": "In our tests on 150 semiconductors to which it gave 1 to 4 eV, HSE06 missed the measured gap by 0.3 eV on average, and was up to about 1 eV too narrow in ionic ones; in 15 alloys, mostly of tetrahedral semiconductors, its bowing was 0.2 eV off on average."}, "notes": ["The gap with spin–orbit coupling is HSE06's, less the 0.02 eV that the coupling takes from the end members' gaps in r²SCAN+rVV10, in proportion.", "The distances are means over each shared site's 4 nearest atoms.", "The formation energy is relative to fcc In, α-Ga and trigonal Se.", "Our list of phases has no other structure of this formula, so none was compared."], "values": {"band_gap_eV": 1.4, "band_gap_with_spin_orbit_eV": 1.38, "gap_type": "direct", "valence_top_at": "Γ", "conduction_bottom_at": "Γ", "bowing_at_this_x_eV": 0.25, "end_members_gaps_in_this_structure_eV": {"InSe": 1.2, "GaSe": 1.88}, "mixing_energy_meV_per_atom": 12.2, "interaction_parameter_eV_per_shared_site": 0.104, "formation_energy_eV_per_atom": -0.65, "density_g_per_cm3": 5.3, "volume_Å3_per_atom": 27.69, "volume_above_vegards_law_percent": 0.2, "mean_nearest_neighbour_distances_Å": {"In–In": 2.76, "In–Ga": 2.62, "In–Se": 2.64, "Ga–Ga": 2.48, "Ga–Se": 2.47}}, "structure": {"cell": {"a": 3.916, "c": 16.684}, "sites": [[{"In": 0.625, "Ga": 0.375}, "4f", "1/3", "2/3", 0.1704], ["Se", "4f", "1/3", "2/3", 0.5969]], "relaxed_in": "r²SCAN+rVV10", "starting_structure": "one between the relaxed InSe and GaSe, both begun in the structure of InSe, which is a calculated one from the Materials Project"}, "ground_state": {"method": "r²SCAN+rVV10", "program": "dft", "energy_above_hull_meV_per_atom": 12}, "notes_on_the_results": {"notes": ["The structure is the supercell's average, in InSe's symmetry, and the atoms lie up to 0.20 Å from its sites. A learned potential took the relaxation's first steps, and DFT finished it."]}, "run_times": {"this_property": ["r²SCAN+rVV10 single point, 5 runs (8 atoms): from 8 s (72 k-points, spin-polarised) to 13 s (96 k-points) on 4 vCPUs, summing to 48 s.", "r²SCAN+rVV10 relaxation, 5 runs (8 atoms): from 10 s (72 k-points, 3 steps) to 24 s (243 k-points, 4 steps) on 4 vCPUs, summing to 79 s.", "r²SCAN+rVV10 relaxation, 2 runs: 9 s (8 atoms, 300 k-points, 5 steps) and 4.0 min (96 atoms, 2×2×2 k-mesh, 6 steps) on 16 vCPUs (AMD EPYC).", "r²SCAN+rVV10 single point with band energies, 6 runs (8 atoms): from 5 s (12 k-points, bands at 3 k-points) to 11 s (72 k-points, bands at 56 k-points) on 4 vCPUs, summing to 46 s.", "r²SCAN+rVV10 single point with band energies (96 atoms, 1 k-point, bands at 1 k-point): 23 s on 16 vCPUs (AMD EPYC).", "The learned potential PET-MAD, first guess at the structure, which DFT may not use (8 atoms): 13 s on 4 vCPUs (AMD EPYC).", "The learned potential PET-MAD, relaxations of the shaken end members, with the choice of their supercell (96 atoms): 41 s on 4 vCPUs (AMD EPYC).", "HSE06 single point with band energies, 4 runs (8 atoms, bands at 3 k-points): from 17 s (98 k-points) to 26 s (12 k-points) on 16 vCPUs (AMD EPYC), summing to 82 s.", "icet and the learned potential PET-MAD, search for a special quasirandom structure, and its relaxation to start DFT from (96 atoms): 46 s on 4 vCPUs (AMD EPYC).", "r²SCAN+rVV10+SOC single point with band energies, 2 runs (8 atoms, 12 k-points, bands at 3 k-points): 12 to 14 s each on 4 vCPUs (AMD EPYC).", "HSE06 single point with unfolded bands (96 atoms, 1 k-point, bands at 1 k-point): 26 min on 32 vCPUs (AMD EPYC).", "Together these used 16 vCPU-hours.", "Its runs, timed or not, include those on its pure end members."]}}